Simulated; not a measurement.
{"title": "Selective deposition: a molecule's loss from a full layer of CF₃C₂H₄SH [3,3,3-trifluoropropanethiol] on bare Mo(110), by heat", "notation": "A star marks what is bound to the surface. Where an atom or a bond is called the face's, it may be the layer's.", "scope": "Only a few sorts of loss were searched, and “the by-product” is whatever leaves the layer. The molecule's going back as it came isn't among them. What a scission leaves on the metal wasn't followed further. No other isomer of what leaves was searched.", "series": [{"series": "Selective deposition: a molecule's loss from a layer of CF₃C₂H₄SH [3,3,3-trifluoropropanethiol] on each surface, by heat", "what_changes": "the surface"}, {"series": "Selective deposition: a molecule's loss from a layer of each inhibitor on bare Mo(110), by heat", "what_changes": "the inhibitor"}], "method": {"slab": "The slab was cut from the bulk crystal, with 4 atomic layers. The lowest 2 are held at the bulk's places. Its pattern was then repeated in a wider cell. It carries a layer of C₃H₄SF₃ from CF₃C₂H₄SH, held by S–Mo bonds (CF₃C₂H₄SH → C₃H₄SF₃* + ½ H₂), with 9 in the cell, or 5.9 per nm². Learned potentials proposed that packing, and it's full by our own criterion. For each sort of loss up to three molecules were tried, from the half that the potential finds better held (or the nearest pairs, for a disulfide), and the easiest is given. A weaker one may go sooner, and the last ones later. For this record DFT relaxed all but the 44 held atoms of the slab's 187 (Mo₈₈C₂₇H₃₆S₉F₂₇), in a periodic cell of 12.96 by 13.34 Å at 117° (1.54 nm²) that is 30 Å high.", "dft": "Plane-wave PAW DFT, with a cutoff of 570 eV (around which the plane waves fade out), a 2×2 mesh of k-points shifted from Γ by 0.5 and 0.5 of a step, Gaussian smearing of 0.2 eV and a dipole correction. Each gas is one molecule in a box, at the same cutoff. Structures were converged on r²SCAN+rVV10's own forces, to 0.03 eV/Å unless a doubt says otherwise, by our optimiser, in which a learned potential only chooses the next point. Each energy is then a single point with a search for lower electronic states, magnetic ones included. The values in optB88-vdW, rev-vdW-DF2 and RPBE are such single points on r²SCAN+rVV10's structures, and not those methods' own minima or saddles. RPBE has no dispersion term, so can put a state that dispersion binds, as it does a large adsorbed molecule, far too high.", "search_for_reactions": "The sorts of reaction were chosen by rule, from the molecule's groups and the face's sites. Each was searched with the potential PET-MAD (PET-MAD-S 1.6, learned from r²SCAN without spin), with D3(BJ) added, from many conformers at a few sites of each kind, by climbing from half-made bonds and by driving them. DFT followed the likeliest paths of the likeliest sorts, going by their tops and by how firmly their products are held. A product is its own path's unless its outcome says otherwise, and a lower one may lie at another site. A saddle has a negative curvature in DFT, and was followed down on both sides. No barrier was searched for between the layer and a path's own start. A lower path, or another reaction altogether, may exist.", "warnings": "The optimiser's points go through the program's interface for dynamics, which can warn of a trajectory's energy whenever the search jumps to an unrelated structure. A real change of electronic state at a given structure shows against its single point, and is then listed as a doubt.", "states": "All of these are r²SCAN+rVV10's, unless a key names another method. An atom's number is its place in the cell, and a bonded neighbour is any atom within about 1.3 times the sum of the covalent radii, which at a saddle can be a mere contact. Energies count from the surface before the step, with any arriving gas far away. An imaginary wavenumber is from DFT's curvature along a direction that the optimiser's model gave, so its size is a lower limit. The dipole is the whole cell's, and is positive where its positive end is on top. Lists of vibrations hold the other atoms still, and so can give a smaller imaginary one. Positions are those of the molecule and the atoms that hold it, with the vacuum along +z."}, "known_errors": ["This method's transition states missed our check against measurements: r²SCAN+rVV10 put 18 of 19, mostly of small molecules on silicon and metals, lower against the gas than experiments do, and was off by 0.38 eV on average (76% of their mean size, or 3.7 decades in a rate at 250 °C), and rev-vdW-DF2 by 0.30 eV (59%). A second check judged r²SCAN+rVV10's mean errors by pass marks that we fixed beforehand. Its measurements are mostly of small molecules, and its desorptions mostly of weakly bound ones, near 200 K. The 55 free-energy barriers to desorption from metals were 22% off, mostly too high, which passes, but is no better than guessing one value for all (rev-vdW-DF2 was 30% off, mostly too low, and misses). Without Au and Ag r²SCAN+rVV10's error is 32%, which would miss. The 31 on bare oxides and graphite were 18% off, which passes (rev-vdW-DF2 was 29% off, and misses). The 20 prefactors of desorption were 1.5 decades off, mostly too high, which only just passes, but is no better than guessing one value for all. The 16 free-energy barriers to a first reaction on metals were 26% off, mostly too low, which misses (rev-vdW-DF2 was 26% off, mostly too low, and misses). The 14 free-energy barriers to a layer's decomposition on metals were 51% off, mostly too high, which misses, and is no better than guessing one value for all (rev-vdW-DF2 was 50% off, and misses). The worst was four times too high, in a perfect layer that left its fragments no free site, and 3 more layers gave no value. The 10 chances that a precursor reacts at a collision were 4.2 decades off, too high in 8, which misses, and is no better than guessing one value for all (rev-vdW-DF2 was 4.0 decades off, too high in 8, and misses). About half of those references are our estimates from the dose that saturates a face, whereas the calculation is for its best site. The 12 chances that H₂ or CH₄ reacts at a collision with a metal were 1.6 decades off, too high in 12, which passes (rev-vdW-DF2 was 1.0 decades off, too high in 10, and passes). The 43 full layers' densities were 27% off, which misses. On metals the outcome was right for 42 of 43 molecules that react on heating, and 18 of 27 that leave whole, which misses. Another 5 of its slowest cases hadn't ended. No rate was checked for a precursor of Mo, Ru or Hf, on a native oxide, or for any precursor on a layer.", "Outside the rates, energies are electronic ones, extrapolated to no smearing, with no zero-point, thermal or entropy terms and no spin–orbit coupling. They hold for this slab and coverage, and the slab's size wasn't varied for this case.", "The layer is one small, perfect patch, and its neighbours' rearranging adds noise to every energy. A molecule beside a gap, a step or an earlier loss may go much sooner. One that has made further bonds to the face or to its neighbours, which this layer leaves out, may go much later.", "These are calculated steps on ideal slabs, and no forecast of whether or where a film grows, even where the methods agree. A rule that we built on such steps called 22 of 50 published cases of selective deposition rightly (44%), where always saying “no selectivity” gets 25."], "doubts": ["Some of these results are doubtful; see the notes after them."], "reactions": [{"sort": "S–C scission", "equation": "C₃H₄F₃S* → C₃H₄F₃* + S*", "reacting_bonds": {"where_the_path's_search_began": "with the C brought to a Mo atom bonded to ten Mo and one S, for the third molecule that was tried", "bonds_to_break": ["S139–C138"], "pairs_that_the_search_drew_together": ["C138–Mo84"]}, "outcome": "One saddle was found on the path. DFT relaxed another start to a lower form of the product than the path's end, and that gives the reaction energy. This path wasn't joined to it.", "values": [{"quantity": "energy of the highest saddle, from the surface before it", "eV": {"r²SCAN+rVV10": 0.74, "optB88-vdW": 0.58, "rev-vdW-DF2": 0.58, "RPBE": 0.76}, "agreement": "The slab's 3 methods with dispersion agree on the sign, and span 0.16 eV, or 22% of r²SCAN+rVV10's value. RPBE, without dispersion, has the same sign as r²SCAN+rVV10."}, {"quantity": "reaction energy with all the products on the surface, from the surface before it", "eV": {"r²SCAN+rVV10": -0.35, "optB88-vdW": -0.16, "rev-vdW-DF2": -0.27, "RPBE": 0.38}, "agreement": "The slab's 3 methods with dispersion agree on the sign, and span 0.19 eV, or 54% of r²SCAN+rVV10's value. RPBE, without dispersion, has the opposite sign to r²SCAN+rVV10."}], "states": [{"state": "the path's start", "is": "a minimum", "energy_eV": 0.31, "lengths_Å": {"S139–C138": 1.86, "C138–Mo84": 3.02}, "other_bonds_since_the_reactants": "Mo84–S139 parted"}, {"state": "the saddle", "is": "a saddle", "energy_eV": 0.74, "lengths_Å": {"S139–C138": 2.25, "C138–Mo84": 2.65}, "imaginary_wavenumber_per_cm": 333, "bonded_neighbours_Å": {"Mo84": "S139 2.59, C138 2.65, 10 Mo at 2.69 to 3.21", "C138": "H142 1.09, H143 1.09, C137 1.51, S139 2.25, Mo84 2.65", "S139": "C138 2.25, Mo67 2.35, Mo83 2.38, Mo84 2.59"}, "bader_charges_e": {"Mo84": 0.23, "C138": -0.18, "S139": -0.71}, "work_function_eV": 5.13, "dipole_e_Å": -0.24}, {"state": "the path's end", "is": "a minimum", "energy_eV": -0.07, "lengths_Å": {"S139–C138": 2.88, "C138–Mo84": 2.3}, "bonded_neighbours_Å": {"Mo84": "C138 2.30, S139 2.50, 10 Mo at 2.65 to 3.24", "C138": "H142 1.09, H143 1.11, C137 1.53, Mo84 2.30, Mo71 2.62", "S139": "Mo67 2.35, Mo83 2.37, Mo84 2.50"}, "bader_charges_e": {"Mo84": 0.43, "C138": -0.34, "S139": -0.89}, "work_function_eV": 5.21, "dipole_e_Å": -0.32, "other_bonds_since_the_reactants": "Mo71–C138 formed"}, {"state": "the products together on the surface", "bonded_neighbours_Å": {"Mo84": "S95 2.38, S139 2.66, 10 Mo at 2.71 to 3.19", "C138": "H143 1.10, H142 1.11, C137 1.53, Mo78 2.39, Mo77 2.42", "S139": "Mo83 2.37, Mo79 2.39, Mo84 2.66, Mo78 2.76"}, "bader_charges_e": {"Mo84": 0.34, "C138": -0.42, "S139": -0.91}, "work_function_eV": 5.0, "dipole_e_Å": -0.14}], "vibrations_at_its_top": {"method": "r²SCAN+rVV10, harmonic, with imaginary wavenumbers written as negative", "moving_atoms": "CH2MoS", "zero_point_energy_less_the_reactants_eV": -0.08, "wavenumbers_per_cm": [3126, 3020, 1398, 1063, 980, 758, 567, 375, 265, 254, 208, 184, 149, 139, -300]}, "positions_Å": {"the saddle": "Mo67 6.16 6.47 12.60; Mo83 8.84 7.08 12.71; Mo84 8.40 4.36 12.72; C137 9.03 4.75 16.49; C138 8.23 4.14 15.36; S139 7.56 6.09 14.46; H142 7.23 3.80 15.62; H143 8.77 3.34 14.86", "the products together on the surface": "Mo77 11.86 10.22 12.76; Mo78 11.40 7.64 12.73; Mo79 11.14 4.80 12.67; Mo83 8.75 7.12 12.53; Mo84 8.41 4.39 12.72; C137 11.71 8.22 15.81; C138 11.04 8.99 14.67; S139 9.85 5.98 14.30; H142 11.18 10.08 14.87; H143 9.95 8.88 14.79"}}, {"sort": "loss of an alkene", "equation": "C₃H₄F₃S* → C₃H₃F₃ + SH*", "reacting_bonds": {"where_the_path's_search_began": "with a hydrogen going to an S atom bonded to one C and four Mo, for the second molecule that was tried", "bonds_to_form": ["H96–S95"], "bonds_to_break": ["S95–C94", "C93–H96"]}, "outcome": "One saddle was found on the path. After that the atoms had to be dragged into the product's bonding, and fell out of it when they were let go, so the path's end is no minimum. The path's end lies 0.19 eV above the saddle.", "doubts": ["Some of these results are doubtful; see the notes after them."], "notes": ["Where two minima follow each other on the path, the saddle between them wasn't located. They can differ in conformation or in bonding."], "notes_on_the_results": {"doubts": ["The surface after the step isn't the equation's product, since H96–S95 parted again as it relaxed."]}}], "rates": {"about": "Rates are by transition-state theory, from each named method's energies on r²SCAN+rVV10's structures, with a value for each temperature. The spread is the range of the methods' logarithms. rev-vdW-DF2 and optB88-vdW are close kin, so their agreement shows little. Gases are ideal, with their translation, rigid rotation, symmetry number and spin. Calculated vibrations are r²SCAN+rVV10's harmonic ones, of the whole molecule and of the surface's light atoms that it engages. A small imaginary one counts as real, and any under 50 cm⁻¹ is raised to that. Estimated vibrations come from a rule of ours, which turns a gas's rigid motions into soft vibrations and is fitted to calculated ones, so their prefactors are only typical ones. On 919 calculated states, most of them outside that fit, it misses the free energy's thermal part by 12% on average (about 13-fold in a rate at 280 °C), and by far more with bulky ligands, so it's shifted to match a like calculated state where there is one. Every site is taken to cover 0.2 nm², to match the calculated one, to ignore its neighbours and to trap each molecule that strikes it while it's empty. Desorption follows from that by detailed balance. “At once” marks a constant over kT/h, about 10¹³ s⁻¹, where this theory fails and no spread is given. A reaction's rate is how fast an unreacted site is converted for good, if that were its only reaction. A product can fall back until its by-product leaves, or until a further step uses it up, which is assumed to take a second. Only the time that a site spends unreacted is counted, so a rate can exceed that step's. A layer's group that leaves as a molecule counts as lost only once it's in the gas. Tunnelling, other conformers and a weakly bound molecule's free gliding are left out, so the spread isn't the whole error. These are single steps on an ideal face, and not rates of growth.", "celsius": [150, 250, 350, 450], "reactions": [{"equation": "C₃H₄F₃S* → C₃H₄F₃* + S*", "note": "By r²SCAN+rVV10 at 250 °C its product mostly falls back, so its rate rests on the assumed further step, and would be higher if that is quicker, as when its parts move apart on the metal or one of them desorbs.", "vibrations": "calculated and estimated", "over_its_transition_state": {"log10_prefactor_per_second_at_250_C": 13.5, "arrhenius_activation_energy_eV_at_250_C": {"r²SCAN+rVV10": 0.69, "rev-vdW-DF2": 0.54, "optB88-vdW": 0.54}, "log10_rate_constant_per_second": {"r²SCAN+rVV10": [5.2, 6.8, 7.9, 8.6], "rev-vdW-DF2": [7.1, 8.3, 9.1, 9.8], "optB88-vdW": [7.1, 8.3, 9.1, 9.7], "spread": [1.9, 1.5, 1.2, 1.2]}}, "log10_reverse_rate_constant_per_second": {"r²SCAN+rVV10": [0.0, 2.6, 4.3, 5.6], "rev-vdW-DF2": [2.9, 4.9, 6.3, 7.3], "optB88-vdW": [4.1, 5.9, 7.1, 8.0], "spread": [4.1, 3.3, 2.8, 2.4]}, "log10_rate_of_first_reaching_its_product_per_site_per_second": {"r²SCAN+rVV10": [5.2, 6.8, 7.9, 8.6], "rev-vdW-DF2": [7.1, 8.3, 9.1, 9.8], "optB88-vdW": [7.1, 8.3, 9.1, 9.7], "spread": [1.9, 1.5, 1.2, 1.2]}, "log10_rate_per_site_per_second_if_it_were_the_only_reaction": {"r²SCAN+rVV10": [4.9, 4.2, 3.5, 3.0], "rev-vdW-DF2": [4.2, 3.4, 2.9, 2.5], "optB88-vdW": [3.0, 2.4, 2.0, 1.7], "spread": [1.9, 1.8, 1.5, 1.3]}}, {"equation": "C₃H₄F₃S* → C₃H₃F₃ + SH*", "note": "No path was found, so it has no rate."}]}, "notes_on_the_results": {"doubts": ["The layer is crowded, in that its weakest molecule gains 1.0 eV less than a lone one in r²SCAN+rVV10. Any one molecule's loss can relieve that, so a fast loss may only thin the layer.", "In C₃H₄F₃S* → C₃H₄F₃* + S* nothing was followed to the gas. Its products were reached by no joined path, and may still lie far above their lowest places. So the molecule may decompose nearly as fast as it crosses that top.", "The products of C₃H₄F₃S* → C₃H₄F₃* + S* were found at another of the layer's molecules than its top, and are listed with the first one's numbers."]}, "run_times": ["r²SCAN+rVV10 relaxation, with the learned potential PET-MAD choosing the steps, 5 runs (178 to 187 atoms): 213 to 1,753 s each on 16 vCPUs (AMD EPYC, Intel Xeon).", "r²SCAN+rVV10 single point, with a search for lower electronic states, 12 runs (178 to 187 atoms): 1,491 to 5,897 s each on 16 vCPUs (AMD EPYC, Intel Xeon).", "search for the step's paths with the learned potential PET-MAD and D3(BJ), 2 runs (187 atoms): 2,798 to 8,724 s each on 32 vCPUs (Intel Xeon).", "r²SCAN+rVV10 search for saddles and their ends in the DFT code, with the learned potential PET-MAD choosing the steps, 2 runs (187 atoms): 3,756 to 15,546 s each on 16 vCPUs (AMD EPYC, Intel Xeon).", "rev-vdW-DF2 single point, with a search for lower electronic states, 2 runs (187 atoms): 1,485 to 2,679 s each on 16 vCPUs (Intel Xeon).", "optB88-vdW single point, with a search for lower electronic states, 2 runs (187 atoms): 1,196 to 3,702 s each on 16 vCPUs (AMD EPYC, Intel Xeon).", "RPBE single point, with a search for lower electronic states, 2 runs (187 atoms): 1,716 to 2,612 s each on 16 vCPUs (Intel Xeon).", "rev-vdW-DF2 single points on 2 structures in the DFT code, with a search for lower electronic states (187 atoms): 2,157 s on 16 vCPUs (Intel Xeon).", "optB88-vdW single points on 2 structures in the DFT code, with a search for lower electronic states (187 atoms): 2,537 s on 16 vCPUs (Intel Xeon).", "RPBE single points on 2 structures in the DFT code, with a search for lower electronic states (187 atoms): 6,054 s on 16 vCPUs (Intel Xeon).", "r²SCAN+rVV10 relaxation of a molecule in the DFT code, with the learned potential PET-MAD choosing the steps (9 atoms): 58 s on 8 vCPUs (Intel Xeon).", "r²SCAN+rVV10 single point of a molecule in the DFT code, with a search for lower electronic states (9 atoms): 98 s on 8 vCPUs (Intel Xeon).", "search for the lowest product with the learned potential PET-MAD and D3(BJ) (187 atoms): 757 s on 32 vCPUs (Intel Xeon).", "rev-vdW-DF2 single point of a molecule in the DFT code, with a search for lower electronic states (9 atoms): 49 s on 8 vCPUs (Intel Xeon).", "optB88-vdW single point of a molecule in the DFT code, with a search for lower electronic states (9 atoms): 50 s on 8 vCPUs (Intel Xeon).", "RPBE single point of a molecule in the DFT code, with a search for lower electronic states (9 atoms): 27 s on 8 vCPUs (Intel Xeon).", "rev-vdW-DF2 single points on 3 structures in the DFT code, with a search for lower electronic states (187 atoms): 9,736 s on 16 vCPUs (Intel Xeon).", "optB88-vdW single points on 3 structures in the DFT code, with a search for lower electronic states (187 atoms): 3,645 s on 16 vCPUs (Intel Xeon).", "RPBE single points on 3 structures in the DFT code, with a search for lower electronic states (187 atoms): 4,164 s on 16 vCPUs (Intel Xeon).", "r²SCAN+rVV10 force constants by finite differences in the DFT code, 2 runs (187 atoms): 1,879 to 1,887 s each on 16 vCPUs (AMD EPYC)."]}